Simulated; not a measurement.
{"step": "SiH2Cl* → SiHCl* + H*", "face": "Ru(0001)", "about": "Part of a network of reactions for the thermal atomic layer deposition of Ru on itself. The slab was cut from the crystal at rev-vdW-DF2's lattice (a = 2.711, c = 4.276 Å), and is 6.4 Å thick, with its lowest 50% of atoms held. In rev-vdW-DF2's tests of this slab with Cl, CO and an adatom, a finer k-mesh than the energies' moved an energy of adsorption by up to 0.01 eV (0.5%), a wider cell (where the site was the same) by 0.01 eV (0.6%), and more held layers by 0.07 eV (3.3%), where the percentages are of those energies' mean size.", "method": "Plane-wave PAW DFT in our DFT code. rev-vdW-DF2 made the structures and vibrations, from starts that learned potentials proposed, and r²SCAN+rVV10, optB88-vdW and RPBE are single points on those structures. optB88-vdW is close kin to rev-vdW-DF2, so their agreement shows little, and RPBE has no dispersion, so it binds large fragments too weakly. A star marks what is adsorbed. Each fragment is alone in its cell on a clean face, where a film that grows is crowded and rough. Energies are electronic, with no zero-point energy unless they say so. The slab is Ru64, with its lowest 32 atoms held, in a cell of 1.02 nm² by 22.5 Å, with a dipole correction. Its k-mesh is 2×2 shifted for structures and 3×3 shifted for energies, which are extrapolated from a Gaussian smearing of 0.2 eV. Each energy had a search for lower electronic states. rev-vdW-DF2's also tested for a magnet, and the other methods have spin only where it found one. Wavenumbers are with the slab held still, so by the reduced mass the stretch of a bond to one of its atoms is too low, by up to about half where that atom is much the lighter. Reactants and products are each at their lowest found, and apart, from runs that aren't among those timed here. Atoms count as bonded within 1.22 times the sum of their covalent radii plus 0.1 Å, and hollows of different stacking aren't told apart.", "search": "The learned potential PET-MAD began 18 scans and 40 guesses with the bonds half made, and refined the lowest, which it also tried at 24 other places. Another learned potential climbed from 32 copies of the lowest tops. DFT tried 1 of the lowest paths, and a lower one may exist. Moves between sites and conformers are taken to be faster than the step. One calculator jumped between all these structures, which is the likely cause of any warning on its trajectory's energy.", "known_errors": ["Against 15 barriers of small molecules on Ru, Rh, Ir and NiAl, derived from measurements (three are those of functionals that match molecular beams, one of them RPBE), the mean absolute error was 0.41 eV (46% of the mean size) in rev-vdW-DF2, 0.50 (55%) in r²SCAN+rVV10, 0.35 (39%) in optB88-vdW and 0.16 (18%) in RPBE. On average rev-vdW-DF2 put the 7 from the gas 0.56 eV (77%) too low, the 5 splittings on the surface 0.29 eV (31%) too low and the 3 recombinations 0.28 eV (22%) too high. In rev-vdW-DF2, 29 differences between them of over 0.2 eV (0.87 on average) were 58% off, and 86% had the right sign. So rev-vdW-DF2 missed our pass mark (0.2 eV and 25%, with differences under 50% off and 85% right in sign). RPBE met it. Trends between faces are barely tested. No measured case had a halogen, a precursor or a large ligand, or was on Mo or a silicide.", "A random 162 steps were searched again on PET-MAD alone, about three times as hard and from another seed. In rev-vdW-DF2 its top was over 0.1 eV lower (about 14% of a typical barrier) in 24, and that much higher in 11. Only 10 of the lower ones were converged saddles that lead to the products, and those were at most 0.5 eV lower.", "As a test of the program alone, VASP made r²SCAN+rVV10 single points on the same structures for 1099 steps of smaller fragments without spin. Its barriers differed from our DFT code's by a mean 0.004 eV (0.6% of their mean size), and by at most 0.03."], "outcome": "The top is a saddle that was converged on DFT's forces, with a negative curvature along its mode. DFT relaxations from its two sides gave the structures before and after it. Those could stop at 0.05 eV/Å, so either may be a shelf and no true minimum.", "top_above_the_reactants_eV": {"rev-vdW-DF2": 0.2, "r²SCAN+rVV10": 0.26, "optB88-vdW": 0.15, "RPBE": 0.39, "range": "0.24 eV, 96% of their mean size (0.11 eV without RPBE)"}, "reaction_energy_eV": {"rev-vdW-DF2": -0.21, "r²SCAN+rVV10": -0.18, "optB88-vdW": -0.2, "RPBE": -0.18, "range": "0.03 eV, 16% of their mean size (0.03 eV without RPBE)", "signs": "agree"}, "rates": {"about": "By transition-state theory, at kT/h over the highest in free energy of the top and the two sides, with no tunnelling, diffusion or count of equivalent paths. Where two fragments meet, a constant is per site, and is to be multiplied by both coverages. The adsorbate's atoms vibrate harmonically on a rigid slab, with imaginary modes and those under 50 cm⁻¹ raised to that, which understates the entropy of what is loosely bound.", "°C": [200, 300, 400], "forward": {"rev-vdW-DF2_zero_point_change_to_the_top_eV": -0.01, "rev-vdW-DF2_prefactor_over_the_top_at_300_°C_per_s": "7.0e+12", "log10_rate_constant_per_s": {"rev-vdW-DF2": [10.7, 11.1, 11.4], "r²SCAN+rVV10": [10.1, 10.6, 11.0], "optB88-vdW": [11.2, 11.6, 11.8], "RPBE": [8.8, 9.5, 10.0], "range": [2.4, 2.1, 1.8], "range_without_RPBE": [1.1, 1.0, 0.8]}}, "backward": {"rev-vdW-DF2_zero_point_change_to_the_top_eV": 0.0, "rev-vdW-DF2_prefactor_over_the_top_at_300_°C_per_s": "7.8e+12", "log10_rate_constant_per_s": {"rev-vdW-DF2": [8.4, 9.2, 9.8], "r²SCAN+rVV10": [8.1, 9.0, 9.6], "optB88-vdW": [9.1, 9.8, 10.3], "RPBE": [6.8, 7.9, 8.7], "range": [2.3, 1.9, 1.6], "range_without_RPBE": [1.0, 0.8, 0.7]}}}, "in_rev-vdW-DF2": {"apart": {"SiH2Cl*": "Si to 3 Ru; H to 1 Ru (×2)", "H*": "H to 3 Ru", "SiHCl*": "Si to 3 Ru; H to 1 Ru"}, "along_the_path": {"before": {"eV_against_the_top_on_the_structures_mesh": -0.02, "parting_Si1–H2_Å": 1.83, "bonded": "Si to 3 Ru; H to 1 Ru; Cl to 1 Ru"}, "top": {"eV_against_the_top_on_the_structures_mesh": 0.0, "parting_Si1–H2_Å": 2.21, "bonded": "Si to 3 Ru; H to 1 Ru; Cl to 1 Ru"}, "after": {"eV_against_the_top_on_the_structures_mesh": -0.12, "parting_Si1–H2_Å": 3.01, "bonded": "Si to 3 Ru; H to 3 Ru; Cl to 1 Ru"}}, "at_the_top": {"bonds_to_the_slab_Å": {"Si1–Ru(s)": [2.34, 2.35, 2.88], "H2–Ru(s)": [1.66], "Cl4–Ru(s)": [2.5]}, "own_bonds_Å": {"Si1–H3": 1.5, "Si1–Cl4": 2.24}, "bader_charge_e": 0.11, "bader_charges_e": {"Si1": 1.53, "H2": -0.17, "H3": -0.61, "Cl4": -0.63}, "work_function_eV": {"clean": 5.3, "with_it": 5.13}, "d_band_centre_of_the_bonded_atoms_when_clean_eV": -1.46, "largest_move_of_a_slab_atom_Å": 0.12, "wavenumbers_cm-1": "344i 70 82 168 233 273 306 363 537 703 1793 2118", "structure_Å": "Si1 0.00 0.00 1.92; H2 -0.90 1.99 1.59; H3 0.49 0.36 3.28; Cl4 -1.91 -1.00 2.55; Ru(s) -1.92 -1.06 0.05; Ru(s) 0.87 -1.08 0.03; Ru(s) -0.53 1.38 0.09"}}, "run_times": ["a search for a fragment's poses with the learned potential PET-MAD (68 atoms): 245 s on 16 vCPUs (Intel Xeon).", "a search for a step's saddles with the learned potential PET-MAD (68 atoms): 881 s on 16 vCPUs (AMD EPYC).", "rev-vdW-DF2 search for a saddle and its ends in our DFT code, with the learned potential PET-MAD choosing the steps (68 atoms): 375 s on 16 vCPUs (Intel Xeon).", "rev-vdW-DF2 relaxation of a slab in our DFT code (64 atoms): 29 s on 16 vCPUs (AMD EPYC).", "rev-vdW-DF2 single point on a slab in our DFT code, with a search for lower electronic states, 3 runs (64 to 68 atoms): 16 to 311 s each on 16 vCPUs (AMD EPYC, Intel Xeon).", "r²SCAN+rVV10 single point on a slab in our DFT code, with a search for lower electronic states, 2 runs (64 to 68 atoms): 130 to 236 s each on 16 vCPUs (AMD EPYC, Intel Xeon).", "optB88-vdW single point on a slab in our DFT code, with a search for lower electronic states, 2 runs (64 to 68 atoms): 32 to 47 s each on 16 vCPUs (AMD EPYC).", "RPBE single point on a slab in our DFT code, with a search for lower electronic states, 2 runs (64 to 68 atoms): 24 to 98 s each on 16 vCPUs (AMD EPYC, Intel Xeon).", "searches for saddles and their ends with a learned potential, and not DFT (68 atoms): 16 s on one shared H100.", "rev-vdW-DF2 force constants of an adsorbate by finite differences in our DFT code (68 atoms): 381 s on 16 vCPUs (AMD EPYC)."]}